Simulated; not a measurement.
{"formula": "Nb14S5", "space_group": "Pnma", "property": "lattice thermal conductivity", "of": {"temperature_K": 300}, "method": {"name": "the phonons' Boltzmann equation with three-phonon, four-phonon and isotope scattering but none by electrons, and wave-like tunnelling between branches, on forces from r²SCAN", "program": "The DFT code, phono3py 4.13 and FourPhonon 1.3, with our own scripts for the force constants", "known_error": "Our test against measurement left out runs that failed such a check."}, "notes": ["In r²SCAN the crystal has no gap, or one of under 0.1 eV. Heat that electrons carry, which is most of a good metal's, is left out, and so is their scattering of phonons. In our test, InAs, InSb and black phosphorus, whose calculated gaps are under 0.1 eV, came within 13% of their measured conductivities. Cu, TiC and θ-TaN came within 15% of the lattice's part in published calculations that have that scattering, but W was 4 times as high. Al was about 2 to 3.5 times as high as published even without it. TiN, HfN, TaC and NbC, which were checked for their high values, were 4 to 9 times as high as published lattice parts.", "An element's sites are numbered in the order in which the structure lists them.", "The supercells' electrons are smeared by 0.2 eV, which weakens any anomaly that comes from the Fermi surface.", "Wavevectors q are in the reciprocal axes of the conventional cell."], "caution": "Some of these results are doubtful; see the notes after them.", "values": {"conductivity_W_per_m_K": null}, "structure": {"cell": {"a": 18.58, "b": 3.39, "c": 19.852}, "sites": [["Nb", "4c", 0.0079, 0.25, 0.2265], ["Nb", "4c", 0.102, 0.25, 0.3645], ["Nb", "4c", 0.1188, 0.25, 0.8333], ["Nb", "4c", 0.1385, 0.25, 0.5201], ["Nb", "4c", 0.1705, 0.25, 0.1516], ["Nb", "4c", 0.201, 0.25, 0.6779], ["Nb", "4c", 0.2553, 0.25, 0.2963], ["Nb", "4c", 0.2813, 0.25, 0.9195], ["Nb", "4c", 0.2986, 0.25, 0.5346], ["Nb", "4c", 0.3597, 0.25, 0.758], ["Nb", "4c", 0.43, 0.25, 0.1211], ["Nb", "4c", 0.4488, 0.25, 0.6155], ["Nb", "4c", 0.4502, 0.25, 0.4486], ["Nb", "4c", 0.4668, 0.25, 0.9558], ["S", "4c", 0.0966, 0.25, 0.034], ["S", "4c", 0.2892, 0.25, 0.0799], ["S", "4c", 0.3223, 0.25, 0.411], ["S", "4c", 0.3786, 0.25, 0.2386], ["S", "4c", 0.4857, 0.25, 0.8224]], "relaxed_in": "r²SCAN", "starting_structure": "a measured one from the Crystallography Open Database"}, "ground_state": {"method": "r²SCAN", "program": "dft", "energy_above_hull_meV_per_atom": 0, "magnetic_order": "none"}, "notes_on_the_results": {"notes": ["The conductivity isn't settled, since the mesh of phonons is too coarse for it.", "The solution itself came to 7.64 W/(m K), as a mean over directions. That and the figures below may be far off, and count as no values. The force constants were fitted to the forces in 36 randomly displaced supercells, without the long-range forces of Born charges, which need a gap.", "By direction, the solution came to 5.52 W/(m K) along a, 12.1 along b and 5.31 along c. These values by direction aren't settled, since the mesh of phonons is too coarse for them.", "The heat capacity is 2.29 MJ/(m³ K). In displacements as large as classical thermal motion's, the cubic forces are 14% of the harmonic ones. The strongest bonds set that figure, which says little of a loosely held atom. Over all the modes, most of which carry little heat, the phonons' widths are on average 0.7% of their frequencies. Four-phonon collisions make 3% of the scattering of those that carry the heat.", "Half of the heat is carried by phonons below 77 cm⁻¹, and nine tenths below 135, in a spectrum that reaches 405. Half is carried by free paths of over 38 nm, in modes that hold 1.2% of the heat capacity. Half is carried by phonons that are faster than 3.0 km/s, and half by those that live longer than 14 ps. These medians follow whichever modes still carry the heat, so more scattering can raise them.", "By frequency, 18% of the heat is carried below 40 cm⁻¹, and from there, in steps of 20 cm⁻¹, the shares are 9, 27, 14, 14, 10 and 5%, with 4% above 160. By branch, counted from the lowest at each wavevector, the first 6 carry 12, 12, 9, 4, 3 and 2%, and the other 222 together 59%.", "These are the 8 modes with the largest shares of the heat on this mesh of 45 wavevectors, each with its number of equivalent wavevectors, its frequency, speed and lifetime, and their joint share: branch 8 at q = (1/3, 0, 1/3), ×4, 51 cm⁻¹, 6.0 km/s, 42 ps, 5.4%; branch 1 at q = (1/3, 1/5, 1/3), ×8, 71 cm⁻¹, 3.1 km/s, 16 ps, 3.2%; branch 3 at q = (0, 0, 1/3), ×2, 34 cm⁻¹, 5.8 km/s, 59 ps, 3.0%; branch 24 at q = (0, 1/5, 0), ×2, 116 cm⁻¹, 4.4 km/s, 20 ps, 3.0%; branch 3 at q = (1/3, 0, 0), ×2, 37 cm⁻¹, 5.9 km/s, 47 ps, 2.9%; branch 2 at q = (1/3, 1/5, 1/3), ×8, 72 cm⁻¹, 3.0 km/s, 12 ps, 2.5%; branch 2 at q = (1/3, 0, 1/3), ×4, 28 cm⁻¹, 3.4 km/s, 52 ps, 2.2%; branch 2 at q = (1/3, 0, 0), ×2, 20 cm⁻¹, 3.3 km/s, 100 ps, 2.0%. The modes nearest Γ also stand for the longer waves that the mesh misses, so their shares, and those of the lowest frequencies, depend on the mesh.", "It would be 3% higher without four-phonon scattering, the same with one isotope of each element, and the same by relaxation times, which treat every collision as resisting the flow. Tunnelling between modes gives 4% of it, or 0.34 W/(m K), which is left out of the shares of the heat above. Our own correction for the longest sound waves, which phono3py's mesh samples poorly, gives 7% of the conductivity. In grains of 100 nm, whose walls scatter every phonon, it is 5.03 W/(m K), or 66% as much. That includes 0.35 W/(m K) of tunnelling, which was calculated again with the walls' scattering added to the modes' widths. Of the heat in those grains, tunnelling aside, half is carried below 89 cm⁻¹ and nine tenths below 149, and the lowest three branches carry 25%. Tunnelling isn't calculated again for the mean values without four-phonon scattering and with one isotope of each element, but is held at 0.34 W/(m K).", "By the fitted force constants, the lowest optical mode at Γ is 52 cm⁻¹, with 90% of its kinetic energy on Nb (12% on Nb1 and 11% on Nb10); and the lowest mode of the waves that double the cell, at q = (0, 0, 1/2), is 28 cm⁻¹, moving the atoms mostly along a, with 89% of its kinetic energy on Nb and 11% on S. Under 40 cm⁻¹ the fit can be off by tens of cm⁻¹, and can hide a weak instability. A mode can be low because its atoms are heavy, so these shares needn't show which atom is held most loosely.", "A separate calculation of its harmonic spectrum, by frozen waves, found no imaginary mode at its own wavevectors."]}, "run_times": {"this_property": ["Drawing of randomly displaced supercells: 15 s on 4 vCPUs (AMD EPYC).", "r²SCAN single point, 22 runs: from 3.2 min (304 atoms, 4 k-points) to 17 min (304 atoms, 2×2×2 k-mesh) on 16 vCPUs, summing to 2.8 h.", "r²SCAN single point, 18 runs: from 3.6 min (304 atoms, 12 k-points) to 18 min (380 atoms, 2×2×2 k-mesh) on 32 vCPUs, summing to 2.1 h.", "phono3py and FourPhonon, phonon Boltzmann transport with three-phonon scattering and randomly sampled four-phonon processes, after a fit of force constants to given forces (76 atoms, 45 three-phonon q-points): 42 min on 16 vCPUs (AMD EPYC).", "Together these used 124 vCPU-hours."]}}